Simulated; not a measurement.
{"formula": "Pa2PI2", "space_group": "P-3m1", "property": "Bader charges", "method": {"name": "r²SCAN+rVV10, with Bader's analysis of the density", "program": "our DFT code", "known_error": "In our tests on over 100 crystals, our DFT code's and VASP's mean charges of an element differed by 0.01 e in the median, and by about 0.3 e at most, in perchlorates, where our DFT code's match a calculation with all the electrons."}, "notes": ["A Bader charge is not an oxidation state: in a salt it's usually smaller, and in an alloy it also counts how the atoms share the space.", "Our own script averages the atoms' charges, and gives any maximum of the density on a bond between two like atoms of a non-metal or metalloid to those atoms.", "Electrons between the atoms, as in an electride, count as an atom's unless the density has a maximum there.", "The values leave out spin–orbit coupling.", "The remaining notes are on the crystal's structure and ground state.", "Few compounds of Pa have been made, so a missing competing phase is likelier than usual.", "A partly filled 5f shell has several states in r²SCAN, and a calculation can end in one that is up to 0.1 eV per atom above the lowest, with another gap and another ranking of the magnetic orders. In our tests, r²SCAN's volumes for metals with moments on uranium, plutonium or americium ran from 6% too small to 15% too large.", "The ground state's moments on protactinium are the spins alone, without the orbital moments that spin–orbit coupling brings. The real moments on protactinium, and their order, may be quite different, and in many such metals they vanish.", "Without a U, r²SCAN+rVV10 can turn an insulating oxide or halide with moments into a metal."], "caution": "The crystal's structure or ground state is in some doubt; see the notes after the results.", "structure": {"cell": {"a": 4.077, "c": 10.517}, "sites": [["Pa", "2d", "1/3", "2/3", 0.1313], ["P", "1a", 0, 0, 0], ["I", "2d", "1/3", "2/3", 0.6648]], "relaxed_in": "r²SCAN+rVV10", "starting_structure": "a calculated one from the Open Quantum Materials Database"}, "values": {"mean_charges_e": {"Pa": 1.6, "P": -1.99, "I": -0.61}, "mean_basin_volumes_Å3": {"Pa": 22.3, "P": 23.3, "I": 41.7}}, "ground_state": {"method": "r²SCAN+rVV10", "program": "our DFT code", "energy_above_hull_meV_per_atom": 5, "magnetic_order": "ferromagnetic", "kind_of_order_is_decided_in_this_method": false}, "notes_on_the_results": {"notes": ["The remaining notes are on the crystal's structure and ground state.", "The magnetic order is undecided, since the lowest states are too close to rank with confidence. DFT often gives a metal weak moments that the real one lacks, so this one's may not be real.", "Spin–orbit coupling, which is left out, splits the 5f bands of protactinium, and DFT can miss strong correlation in them, so the real states at the Fermi level may be quite different."]}, "run_times": {"this_property": ["Our DFT code, r²SCAN+rVV10 single point with Bader charges (5 atoms, 576 k-points, spin-polarised): 71 s on 4 vCPUs (Intel Xeon)."]}}